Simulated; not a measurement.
{"formula": "Sr2Pt4Ga3Sb", "space_group": "P-4m2", "property": "optical response and colour of a metal", "method": {"name": "r²SCAN", "program": "dft", "known_error": "In our tests on 21 metals, its reflectance near 633 nm missed the measured one by 4 percentage points in the median, but by 19 to 28 in copper, TiN and AuAl₂, and in an earlier test by 38 in VN."}, "notes": ["The spectrum is that of independent particles, without local fields or spin–orbit coupling. The free electrons' damping isn't calculated, but taken as 0.1 eV. The transitions between bands are smeared by 0.1 eV, and their lifetimes, which would smooth peaks and dips, are left out.", "A reflectance is a flat surface's at normal incidence, and the colour is that of its mirror reflection in daylight. They and ε are means over polarisations. The film is free-standing and has that mean ε, and the sunlight is AM1.5G. The sphere is far smaller than the wavelength, and a value for a range is a mean over photon energy.", "The lowest plasmon is taken as the first energy at which ε₁ rises through zero with an ε₂ under 2, or under 5 if that zero is sharp. The strongest peak of energy loss can lie far higher. Over 8 eV ε₁ often grazes zero, so the plasmon can be many eV wide, and another zero could have counted. Its energy hasn't been tested against measurement."], "values": {"unscreened_plasma_energy_of_free_electrons_eV": 4.26, "least_unscreened_plasma_energy_over_polarisations_eV": 2.47, "polarisation_of_plasmon_and_onset": "across c", "lowest_plasmon_eV": 12.58, "interband_onset_eV": null, "reflectance_percent": {"450 nm": 53, "550 nm": 65, "633 nm": 67, "650 nm": 67}, "permittivity_at_633_nm": {"ε1": -12, "ε2": 18}, "interband_ε2": {"0.5 eV": 73, "0.75 eV": 40, "1 eV": 36, "1.25 eV": 27, "1.5 eV": 28, "2 eV": 17, "3 eV": 7.1, "5 eV": 5.2}, "plasmonic_quality_−ε1/ε2_at_633_nm": 0.64, "colour_CIELAB": {"L*": 84, "a*": -1, "b*": 10, "C*": 10}, "sunlight_absorbed_by_an_opaque_piece_percent": 36, "daylight_through_a_10_nm_film_percent": 31, "width_of_hyperbolic_range_eV": 0.0, "absorption_of_a_small_sphere_in_water_um2_per_um3": {"400 to 700 nm": 26, "700 to 1350 nm": 4.7}, "mean_interband_ε2_from_800_to_2500_nm": 37}, "structure": {"cell": {"a": 4.512, "c": 10.126}, "sites": [["Sr", "2g", 0, 0.5, 0.2406], ["Pt", "1a", 0, 0, 0], ["Pt", "1b", 0.5, 0.5, 0], ["Pt", "2g", 0, 0.5, 0.6341], ["Ga", "1c", 0.5, 0.5, 0.5], ["Ga", "2g", 0, 0.5, 0.8823], ["Sb", "1d", 0, 0, 0.5]], "relaxed_in": "r²SCAN", "starting_structure": "a calculated one from the Alexandria database"}, "ground_state": {"method": "r²SCAN", "program": "dft", "energy_above_hull_meV_per_atom": 34, "magnetic_order": "none"}, "notes_on_the_results": {"notes": ["The free electrons' plasma energy is 4.26 eV (4.9 across c and 2.5 along c). The plasmon is given for light polarised across c, where the crystal conducts best. That polarisation's ε₁ first rises through zero at 4.28 eV, but with an ε₂ of 4.6 that is too damped to count as a plasmon. With such a loss a zero counts only if its width is under a fifth of its energy, and this one's width is 2.60 eV. The lowest zero that is sharp, or has little loss, is the plasmon at 12.58 eV.", "Up to 8 eV, the mean ε₂ of the transitions between bands has a local peak of 7.1 at 6.1 eV. For light polarised across c, the ε₂ of the transitions between bands is already over 1 at 0.3 eV, the lowest energy that is looked at, so no onset is given. A clear window, in which it stays under 1 just above the plasmon, is looked for only where the plasmon lies under 5 eV.", "Between 0.5 and 5 eV, a small sphere of it in water absorbs with its most prominent peak at 4.12 eV, where its cross-section for each volume is 60 μm² per μm³ and ε is −0.56 + 4.9i for the polarisation that absorbs most. The sphere's plasmon needs ε₁ near −3.5 and a small ε₂.", "From 0.59 eV to 1.51 eV, ε₁ is negative for one polarisation and positive for another, and that is the widest of several such stretches. But to count as hyperbolic it has to be larger in size than ε₂ in both, and no such range is 0.05 eV wide. Within that stretch it comes nearest at 0.84 eV, where ε is −32 + 43i across c and 15 + 39i along c."]}, "run_times": {"this_property": ["r²SCAN single point with independent-particle optics (10 atoms, 294 k-points, 147-point k-mesh for the optics, 166 bands, k·p interpolation between the k-points): 1.7 min on 4 vCPUs (AMD EPYC)."]}}